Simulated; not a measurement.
{"formula": "Al11O15N", "space_group": "P1", "property": "relaxed structure and formation energy", "method": {"name": "r²SCAN", "program": "dft", "known_error": "On oxides and halides in our tests, it missed measured formation enthalpies by 0.07 eV per atom and volumes by 1% on average. Its competing phases and elements may have used any of our builds. Put on one zero, their energies agreed within 0.13 meV per atom in nine of ten, but about one magnetic run in fifty ended in another state."}, "notes": ["A learned potential took the relaxation's first steps, and DFT finished it. No distortion of lower symmetry was looked for, except any that an order of spins or orbitals brings, so the crystal may be unstable against one.", "The hull is built from a list of measured and predicted phases of these elements, in the same method. Most of those were relaxed by a learned potential and then loosely by DFT, which in a few left the potential's cell as it was.", "A label such as Al1 counts that element's sites, in the structure's order.", "The formation energy is relative to fcc Al, O₂ molecules and N₂ molecules.", "Our list of phases has no other structure of this formula, so none was compared.", "The relaxed crystal is itself among the listed phases, one from the Materials Project.", "The gap in r²SCAN is typically 20 to 30% too narrow, by our tests."], "caution": "Some of these results are doubtful; see the notes after them.", "structure": {"cell": {"a": 5.58, "b": 5.642, "c": 7.872, "alpha": 89.85, "beta": 88.84, "gamma": 89.77}, "sites": [["Al", "1a", 0, 0, 0], ["Al", "1a", 0.0009, 0.4875, 0.0002], ["Al", "1a", 0.0145, 0.2455, 0.6168], ["Al", "1a", 0.0311, 0.7396, 0.3555], ["Al", "1a", 0.2668, 0.2421, 0.2382], ["Al", "1a", 0.2721, 0.7498, 0.7372], ["Al", "1a", 0.5007, 0.745, 0.1191], ["Al", "1a", 0.5196, 0.236, 0.8568], ["Al", "1a", 0.5343, 0.002, 0.4844], ["Al", "1a", 0.5328, 0.4884, 0.4743], ["Al", "1a", 0.7596, 0.7499, 0.738], ["O", "1a", 0.0163, 0.9745, 0.7453], ["O", "1a", 0.0171, 0.5157, 0.7461], ["O", "1a", 0.035, 0.4869, 0.2278], ["O", "1a", 0.0365, 0.9951, 0.2283], ["O", "1a", 0.242, 0.7405, 0.978], ["O", "1a", 0.2484, 0.2436, 0.9927], ["O", "1a", 0.2812, 0.2465, 0.4818], ["O", "1a", 0.283, 0.7342, 0.4968], ["O", "1a", 0.497, 0.4889, 0.245], ["O", "1a", 0.4975, 0.9958, 0.2508], ["O", "1a", 0.5161, 0.5079, 0.7297], ["O", "1a", 0.7531, 0.2488, 0.4987], ["O", "1a", 0.7619, 0.7383, 0.4896], ["O", "1a", 0.7754, 0.7425, 0.9853], ["O", "1a", 0.7877, 0.2458, 0.972], ["N", "1a", 0.5149, 0.9737, 0.727]], "relaxed_in": "r²SCAN", "before_relaxation": {"source": "a calculated one from the Materials Project", "space_group": "P1", "cell": {"a": 5.631, "b": 5.694, "c": 7.955, "alpha": 89.85, "beta": 88.88, "gamma": 89.76}, "sites": [["Al", "1a", 0, 0, 0], ["Al", "1a", 0.001, 0.4876, 0], ["Al", "1a", 0.0112, 0.2457, 0.6165], ["Al", "1a", 0.0304, 0.7401, 0.3549], ["Al", "1a", 0.2659, 0.2425, 0.2381], ["Al", "1a", 0.2714, 0.75, 0.7371], ["Al", "1a", 0.4994, 0.7452, 0.1199], ["Al", "1a", 0.52, 0.2352, 0.8558], ["Al", "1a", 0.5311, 0.0013, 0.4847], ["Al", "1a", 0.5306, 0.4885, 0.4745], ["Al", "1a", 0.7584, 0.7501, 0.7376], ["O", "1a", 0.0153, 0.9749, 0.7453], ["O", "1a", 0.0157, 0.5162, 0.746], ["O", "1a", 0.035, 0.4877, 0.2269], ["O", "1a", 0.0358, 0.9955, 0.2276], ["O", "1a", 0.2421, 0.7406, 0.9772], ["O", "1a", 0.2495, 0.2435, 0.9928], ["O", "1a", 0.2776, 0.2466, 0.4817], ["O", "1a", 0.2805, 0.7344, 0.4976], ["O", "1a", 0.4954, 0.4894, 0.2457], ["O", "1a", 0.4953, 0.9955, 0.2514], ["O", "1a", 0.515, 0.5076, 0.7295], ["O", "1a", 0.7501, 0.2484, 0.499], ["O", "1a", 0.7603, 0.738, 0.4886], ["O", "1a", 0.7747, 0.7427, 0.9859], ["O", "1a", 0.7881, 0.2458, 0.9714], ["N", "1a", 0.514, 0.9728, 0.7264]]}}, "values": {"formation_energy_eV_per_atom": -3.131, "energy_above_hull_meV_per_atom": 53, "cohesive_energy_eV_per_atom": 6.35, "band_gap_eV": 5.05, "density_g_per_cm3": 3.69, "volume_Å3_per_atom": 9.18, "magnetic_order": "none", "dimensions_of_bonding": 3, "is_polar": true, "nearest_neighbours_Å": {"Al–O": 1.75, "Al–N": 1.8}, "neighbours": {"Al1, Al2, Al5 and Al10": "6 O at 1.81 to 2.01 Å [AlO₆ octahedron, uneven bonds, angles 81 to 102°]", "Al3, Al4 and Al7": "4 O at 1.75 to 1.84 Å [AlO₄ tetrahedron, angles 107 to 113°]", "Al6 and Al11": "1 N at 1.86 Å and 5 O at 1.89 to 1.96 Å [AlNO₅ octahedron, angles 84 to 96°]", "Al8": "3 O (1 at 1.77, 1 at 1.83 and 1 at 1.84 Å) and 1 N at 1.80 Å [AlO₃N tetrahedron, angles 106 to 113°]", "Al9": "5 O at 1.86 to 2.07 Å and 1 N at 1.92 Å [AlO₅N octahedron, uneven bonds, angles 82 to 99°]", "O1, O2, O5, O6, O7, O8, O11 and O13": "4 Al at 1.81 to 2.07 Å", "O3, O4, O9, O10, O12 and O15": "3 Al at 1.75 to 1.90 Å", "O14": "4 Al at 1.84 to 1.95 Å", "N": "4 Al (1 at 1.80, 2 at 1.86 and 1 at 1.92 Å)"}, "shortest_distances_of_other_pairs_Å": {"Al–Al": 2.72}, "lowest_mixture_of_other_formulas": [{"formula": "Al2O3", "space_group": "R-3c", "share_of_atoms": 0.926, "formation_energy_eV_per_atom": -3.308, "structure_is_from": "the Materials Project"}, {"formula": "AlN", "space_group": "P6_3mc", "share_of_atoms": 0.074, "formation_energy_eV_per_atom": -1.631, "structure_is_from": "the Materials Project"}], "energy_above_that_mixture_meV_per_atom": 53}, "notes_on_the_results": {"notes": ["Through its 3 to 6 O and 0 to 1 N, each Al shares edges with 0 to 6 Al, and corners with 6 to 11 Al (Al–O/N–Al 118 to 130°).", "No moments survive from a start with parallel spins.", "Whether the band gap is direct is left open, since the calculated cell is nearly 2 copies of a smaller one, whose bands it folds together."]}, "run_times": {"relaxation_and_ground_state": ["The learned potential PET-MAD, first guess at the structure, which DFT may not use (27 atoms): 12 s on 4 vCPUs (Intel Xeon).", "r²SCAN single point, 2 runs (27 atoms): 8 s (36 k-points, spin-polarised) and 19 s (150 k-points) on 16 vCPUs (AMD EPYC).", "r²SCAN relaxation (27 atoms, 36 k-points, 4 steps): 10 s on 16 vCPUs (Intel Xeon).", "r²SCAN single point with band energies, 2 runs (27 atoms, 36 k-points): 8 s (bands at 29 k-points) and 17 s (bands at 142 k-points) on 16 vCPUs (AMD EPYC).", "Together these used 17 vCPU-minutes."]}}